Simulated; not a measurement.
{"formula": "Au6Zn8In", "space_group": "R-3", "property": "Bader charges", "method": {"name": "r²SCAN, with Bader's analysis of the density", "program": "our DFT code", "known_error": "In our tests on over 100 crystals, our DFT code's and VASP's mean charges of an element differed by 0.01 e in the median, and by about 0.3 e at most, in perchlorates, where our DFT code's match a calculation with all the electrons."}, "notes": ["A Bader charge is not an oxidation state: in a salt it's usually smaller, and in an alloy it also counts how the atoms share the space.", "Our own script averages the atoms' charges, and gives any maximum of the density on a bond between two like atoms of a non-metal or metalloid to those atoms.", "Electrons between the atoms, as in an electride, count as an atom's unless the density has a maximum there.", "The values leave out spin–orbit coupling."], "values": {"mean_charges_e": {"Au": -0.84, "Zn": 0.54, "In": 0.72}, "mean_basin_volumes_Å3": {"Au": 22.8, "Zn": 14.1, "In": 17.6}}, "structure": {"cell": {"a": 7.584, "c": 16.07}, "sites": [["Au", "18f", 0.0004, 0.3461, 0.9428], ["Zn", "6c", 0, 0, 0.3338], ["Zn", "18f", 0.0009, 0.6705, 0.8819], ["In", "3a", 0, 0, 0]], "relaxed_in": "r²SCAN", "starting_structure": "a calculated one from the Alexandria database"}, "ground_state": {"method": "r²SCAN", "program": "our DFT code", "energy_above_hull_meV_per_atom": 22, "magnetic_order": "none"}, "run_times": {"this_property": ["Our DFT code, r²SCAN single point with Bader charges (15 atoms, 7×7×7 k-mesh): 19 s on 16 vCPUs (AMD EPYC)."]}}